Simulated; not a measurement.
{"step": "CH2C(CH2)O* → CH2C(CH)O* + H*", "face": "Cu(111)", "about": "Part of a network of reactions for the thermal atomic layer deposition of Cu on itself. The slab was cut from the crystal at rev-vdW-DF2's lattice (a = 3.608 Å), and is 6.2 Å thick, with its lowest 50% of atoms held. In rev-vdW-DF2's tests of this slab with Cl, CO and an adatom, a finer k-mesh than the energies' moved an energy of adsorption by up to 0.02 eV (1.4%), a wider cell (where the site was the same) by 0.03 eV (2.2%), and more held layers by 0.04 eV (3.0%), where the percentages are of those energies' mean size.", "method": "Plane-wave PAW DFT in our DFT code. rev-vdW-DF2 made the structures and vibrations, from starts that learned potentials proposed, and r²SCAN+rVV10, optB88-vdW and RPBE are single points on those structures. optB88-vdW is close kin to rev-vdW-DF2, so their agreement shows little, and RPBE has no dispersion, so it binds large fragments too weakly. A star marks what is adsorbed. Each fragment is alone in its cell on a clean face, where a film that grows is crowded and rough. Energies are electronic, with no zero-point energy unless they say so. The slab is Cu64, with its lowest 32 atoms held, in a cell of 0.90 nm² by 22.5 Å, with a dipole correction. Its k-mesh is 2×2 shifted for structures and 4×4 shifted for energies, which are extrapolated from a Gaussian smearing of 0.2 eV. Each energy had a search for lower electronic states. rev-vdW-DF2's also tested for a magnet, and the other methods have spin only where it found one. Wavenumbers are with the slab held still, so by the reduced mass the stretch of a bond to one of its atoms is too low, by up to about half where that atom is much the lighter. Reactants and products are each at their lowest found, and apart, from runs that aren't among those timed here. Atoms count as bonded within 1.22 times the sum of their covalent radii plus 0.1 Å, and hollows of different stacking aren't told apart.", "search": "The learned potential PET-MAD began 18 scans and 40 guesses with the bonds half made, and refined the lowest, which it also tried at 24 other places. Another learned potential climbed from 32 copies of the lowest tops. DFT tried 2 of the lowest paths, and a lower one may exist. Moves between sites and conformers are taken to be faster than the step. One calculator jumped between all these structures, which is the likely cause of any warning on its trajectory's energy.", "known_errors": ["Against 15 barriers of small molecules on Ru, Rh, Ir and NiAl, derived from measurements (three are those of functionals that match molecular beams, one of them RPBE), the mean absolute error was 0.41 eV (46% of the mean size) in rev-vdW-DF2, 0.50 (55%) in r²SCAN+rVV10, 0.35 (39%) in optB88-vdW and 0.16 (18%) in RPBE. On average rev-vdW-DF2 put the 7 from the gas 0.56 eV (77%) too low, the 5 splittings on the surface 0.29 eV (31%) too low and the 3 recombinations 0.28 eV (22%) too high. In rev-vdW-DF2, 29 differences between them of over 0.2 eV (0.87 on average) were 58% off, and 86% had the right sign. So rev-vdW-DF2 missed our pass mark (0.2 eV and 25%, with differences under 50% off and 85% right in sign). RPBE met it. Trends between faces are barely tested. No measured case had a halogen, a precursor or a large ligand, or was on Mo or a silicide.", "A random 162 steps were searched again on PET-MAD alone, about three times as hard and from another seed. In rev-vdW-DF2 its top was over 0.1 eV lower (about 14% of a typical barrier) in 24, and that much higher in 11. Only 10 of the lower ones were converged saddles that lead to the products, and those were at most 0.5 eV lower.", "As a test of the program alone, VASP made r²SCAN+rVV10 single points on the same structures for 1099 steps of smaller fragments without spin. Its barriers differed from our DFT code's by a mean 0.004 eV (0.6% of their mean size), and by at most 0.03."], "outcome": "The top is a saddle that was converged on DFT's forces, with a negative curvature along its mode. DFT relaxations from its two sides gave the structures before and after it. Those could stop at 0.05 eV/Å, so either may be a shelf and no true minimum.", "top_above_the_reactants_eV": {"rev-vdW-DF2": 1.65, "r²SCAN+rVV10": 1.62, "optB88-vdW": 1.76, "RPBE": 1.8, "range": "0.18 eV, 11% of their mean size (0.14 eV without RPBE)"}, "reaction_energy_eV": {"rev-vdW-DF2": 1.06, "r²SCAN+rVV10": 0.95, "optB88-vdW": 1.13, "RPBE": 1.17, "range": "0.22 eV, 20% of their mean size (0.18 eV without RPBE)", "signs": "agree"}, "rates": {"about": "By transition-state theory, at kT/h over the highest in free energy of the top and the two sides, with no tunnelling, diffusion or count of equivalent paths. Where two fragments meet, a constant is per site, and is to be multiplied by both coverages. The adsorbate's atoms vibrate harmonically on a rigid slab, with imaginary modes and those under 50 cm⁻¹ raised to that, which understates the entropy of what is loosely bound.", "°C": [200, 300, 400], "forward": {"rev-vdW-DF2_zero_point_change_to_the_top_eV": -0.19, "rev-vdW-DF2_prefactor_over_the_top_at_300_°C_per_s": "3.8e+12", "log10_rate_constant_per_s": {"rev-vdW-DF2": [-3.0, -0.2, 1.7], "r²SCAN+rVV10": [-2.6, 0.1, 2.0], "optB88-vdW": [-4.1, -1.2, 0.9], "RPBE": [-4.6, -1.5, 0.6], "range": [2.0, 1.6, 1.4], "range_without_RPBE": [1.5, 1.3, 1.1]}}, "backward": {"rev-vdW-DF2_zero_point_change_to_the_top_eV": -0.03, "rev-vdW-DF2_prefactor_over_the_top_at_300_°C_per_s": "1.1e+13", "log10_rate_constant_per_s": {"rev-vdW-DF2": [7.0, 8.1, 8.9], "r²SCAN+rVV10": [6.2, 7.5, 8.3], "optB88-vdW": [6.7, 7.8, 8.6], "RPBE": [6.6, 7.8, 8.6], "range": [0.8, 0.6, 0.6], "range_without_RPBE": [0.8, 0.6, 0.6]}}}, "in_rev-vdW-DF2": {"apart": {"CH2C(CH2)O*": "C to 1 Cu (×3); O to 2 Cu", "CH2C(CH)O*": "C to 3 Cu; C to 1 Cu (×2); O to 2 Cu", "H*": "H to 3 Cu"}, "along_the_path": {"before": {"eV_against_the_top_on_the_structures_mesh": -1.72, "parting_C5–H6_Å": 1.09, "bonded": "C to 1 Cu (×3); O to 2 Cu"}, "top": {"eV_against_the_top_on_the_structures_mesh": 0.0, "parting_C5–H6_Å": 1.88, "bonded": "C to 1 Cu (×2); C to 2 Cu; H to 1 Cu; O to 2 Cu"}, "after": {"eV_against_the_top_on_the_structures_mesh": -0.39, "parting_C5–H6_Å": 2.77, "bonded": "C to 1 Cu (×2); C to 3 Cu; H to 3 Cu; O to 2 Cu"}}, "at_the_top": {"bonds_to_the_slab_Å": {"C1–Cu(s)": [2.22], "C4–Cu(s)": [2.1], "C5–Cu(s)": [2.01, 2.1], "H6–Cu(s)": [1.59], "O8–Cu(s)": [2.06, 2.08]}, "own_bonds_Å": {"C1–H2": 1.1, "C1–H3": 1.09, "C1–C4": 1.46, "C4–C5": 1.45, "C5–H7": 1.1, "C4–O8": 1.33}, "bader_charge_e": -1.02, "bader_charges_e": {"C1": -0.18, "H2": 0.05, "H3": 0.03, "C4": 0.57, "C5": -0.37, "H6": -0.09, "H7": 0.06, "O8": -1.09}, "work_function_eV": {"clean": 5.02, "with_it": 4.68}, "d_band_centre_of_the_bonded_atoms_when_clean_eV": -2.44, "largest_move_of_a_slab_atom_Å": 0.22, "wavenumbers_cm-1": "962i 123 173 205 257 266 363 492 570 613 633 636 673 844 885 984 1012 1208 1250 1395 1438 2983 2990 3075", "structure_Å": "C1 0.00 0.00 2.08; H2 0.71 0.67 2.59; H3 0.00 -1.02 2.47; C4 -1.30 0.59 1.82; C5 -2.48 -0.23 1.58; H6 -3.66 1.20 1.22; H7 -2.62 -1.09 2.25; O8 -1.34 1.89 1.58; Cu(s) 1.17 0.00 0.20; Cu(s) -1.29 -0.15 -0.14; Cu(s) -3.90 0.02 0.18; Cu(s) -0.03 2.33 0.02; Cu(s) -2.67 2.33 0.06"}}, "run_times": ["a search for a fragment's poses with the learned potential PET-MAD (72 atoms): 416 s on 16 vCPUs (AMD EPYC).", "a search for a step's saddles with the learned potential PET-MAD (72 atoms): 698 s on 16 vCPUs (Intel Xeon).", "rev-vdW-DF2 search for a saddle and its ends in our DFT code, with the learned potential PET-MAD choosing the steps (72 atoms): 584 s on 16 vCPUs (AMD EPYC).", "rev-vdW-DF2 relaxation of a slab in our DFT code (64 atoms): 33 s on 16 vCPUs (AMD EPYC).", "rev-vdW-DF2 single point on a slab in our DFT code, with a search for lower electronic states, 3 runs (64 to 72 atoms): 61 to 409 s each on 16 vCPUs (AMD EPYC, Intel Xeon).", "r²SCAN+rVV10 single point on a slab in our DFT code, with a search for lower electronic states, 2 runs (64 to 72 atoms): 156 to 224 s each on 16 vCPUs (AMD EPYC).", "optB88-vdW single point on a slab in our DFT code, with a search for lower electronic states, 2 runs (64 to 72 atoms): 51 to 73 s each on 16 vCPUs (AMD EPYC).", "RPBE single point on a slab in our DFT code, with a search for lower electronic states, 2 runs (64 to 72 atoms): 42 to 92 s each on 16 vCPUs (AMD EPYC, Intel Xeon).", "searches for saddles and their ends with a learned potential, and not DFT (72 atoms): 15 s on one shared H100.", "rev-vdW-DF2 force constants of an adsorbate by finite differences in our DFT code, 2 runs (72 atoms): 326 to 383 s each on 16 vCPUs (AMD EPYC)."]}